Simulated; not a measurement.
{"material": "amorphous SiO₂/largely crystalline HfO₂ with an oxide layer of 50% Ca and 50% Sr", "family": "dipole layers between amorphous silica and largely crystalline hafnia", "design": {"dopant": "Sr", "codopant": "Ca", "share": 50}, "added_cations_1e14_per_cm2": {"Ca": 3.63, "Sr": 3.63}, "method": "Learned potentials made this structure. NEP89 quenched the two films, and PET-MAD relaxed them, and then, with every mass set to 25 u, melted the middle of the stack at 5000 K, held it at 3200 K for 4.5 ps, cooled it to 1400 K in 9 ps and then to 100 K, and relaxed it. r²SCAN at 500 eV (PAW, Γ point, dipole correction) then relaxed it for up to 12 steps, towards 0.12 eV/Å. Atoms tagged 0 stayed where the potentials put them, and those tagged 2 moved as one body. The undoped stacks' and crystalline oxides' values were calculated beforehand in the DFT code, with the same PAW files. A threshold shift is the vacuum step of a blank, which is the same stack with a layer of HfO₂, less this stack's.", "check_against_measurements": "This method missed its check: for six elements, differences between mean shifts were 0.32 V off, where 0.25 was allowed and predicting no change gives 0.44. That supports a large change's direction, and not its size. The other quantities are unchecked. No measured shift was compared for Ca. Measured with Sr alone, in other stacks: the most negative of five caps of unknown dose (Kirsch et al., Applied Physics Letters, 2008), whose shifts were 0.25 to 0.6 V in size (Sivasubramani et al., VLSI Symposium 2007).", "limits": "There is no silicon channel, gate metal or fixed charge, and the layer was put at the interface by hand. The potentials have no explicit long-range electrostatics. PET-MAD's energies favour large dipoles more than r²SCAN's do, so it probably exaggerates differences between layers. The slab's free faces can set its gap. The melt's height is fixed by an assumed volume for each oxide, which the added thickness mostly repeats.", "note": "This is one small glass. Its step scatters from glass to glass by 0.6 to 1.2 V, depending on the layer, so only the mean of many is a prediction. A state's shares are as the DFT code divides it among the atoms, and another division would give other shares.", "zero_of_the_shifts": "The blank only adds HfO₂ to HfO₂, which should shift nothing, yet its vacuum step lies 0.26 ± 0.05 V from that of the stack with no layer, for an unknown cause. So the zero of these shifts is unsure by about that much, and those from the blank were mostly more negative than the measured ones.", "threshold_shift_of_all_cells_V": {"mean": -1.178, "standard_error": 0.075, "cells": 127, "mean_from_the_stack_with_no_layer": -0.917}, "r2SCAN": {"vacuum_step_hafnia_less_silica_eV": 0.452, "slab_gap_eV": 3.381, "highest_filled_state_shares": {"O": 0.95, "Si": 0.0, "Hf": 0.05, "Sr": 0.0, "Ca": 0.0}, "lowest_empty_state_shares": {"O": 0.66, "Si": 0.17, "Hf": 0.02, "Sr": 0.05, "Ca": 0.1}, "threshold_shift_V": -1.542, "largest_force_left_eV_per_angstrom": 0.799, "dopants": {"Ca": {"effective_coordination_number": 4.91, "oxygen_bond_angstrom": 2.393, "share_of_its_oxygens_on_Si": 0.7, "share_of_its_oxygens_on_Hf": 0.3}, "Sr": {"effective_coordination_number": 4.96, "oxygen_bond_angstrom": 2.538, "share_of_its_oxygens_on_Si": 0.61, "share_of_its_oxygens_on_Hf": 0.5}}, "Si_O_Si_bridges": 42, "oxygens_on_one_Si": 12, "O_O_bonds": 0}, "structure_from_the_learned_potentials": {"cell_angstrom": [10.5, 10.5, 29.0], "elements": "O O O Si O O Si Si O O O O O O Si O O Si Si O O O Si O O Si Si Si Si O O O Si Si O O O O O O O O O Si O Si O O O O O O Si Si Si O Si O Si O Si O O Si O Si Si O O O O O O O Hf Hf O O O Hf O O O Hf O Hf Hf O O O O Hf O Hf O O Hf O Hf O Hf O O Hf O Hf O O O O O O Hf O O O O Hf Hf Hf O O O O O Hf O Hf O O O Hf Hf Hf O O Hf O Hf O O O O O Sr Ca O Sr O O O O Sr Ca Sr Ca O O Ca O", "tags": "0101010001001100011110011111000000101000011100110011001110000000111100112121111221111222211111112111122221221222211122112221111212112112212211211111111111111111", "positions_angstrom": [[1.491, 1.993, 8.882], [1.222, 4.358, 9.887], [9.067, 2.102, 5.377], [7.503, 7.453, 12.875], [9.126, 8.83, 7.534], [2.772, 5.431, 11.936], [10.117, 4.784, 8.258], [3.852, 3.66, 6.546], [1.049, 8.034, 7.601], [5.394, 8.697, 9.82], [8.272, 7.332, 5.534], [5.706, 0.946, 8.104], [7.313, 2.254, 9.763], [0.419, 10.057, 9.191], [5.2, 6.271, 7.16], [8.322, 10.027, 5.339], [3.523, 3.583, 8.106], [0.675, 1.025, 9.913], [3.167, 3.846, 12.078], [9.173, 4.463, 9.682], [9.515, 9.479, 11.713], [2.605, 4.09, 5.633], [10.39, 8.672, 8.537], [1.464, 0.85, 11.331], [0.879, 7.253, 11.779], [8.728, 2.997, 10.389], [7.93, 9.967, 11.486], [9.973, 7.934, 11.431], [1.323, 4.971, 6.008], [8.034, 4.657, 5.73], [4.728, 7.453, 6.154], [4.507, 6.543, 8.608], [7.152, 0.854, 8.855], [3.943, 8.838, 6.45], [2.972, 7.67, 10.377], [4.949, 4.838, 6.456], [9.01, 6.927, 12.295], [9.481, 3.463, 7.554], [6.614, 1.457, 5.658], [8.233, 0.871, 7.636], [0.058, 4.29, 5.268], [7.613, 10.142, 9.844], [1.803, 3.124, 12.66], [4.104, 8.004, 9.274], [1.112, 4.947, 7.636], [1.286, 8.006, 5.988], [9.745, 1.735, 10.145], [3.409, 3.131, 10.592], [4.82, 10.1, 6.023], [6.773, 6.34, 7.421], [6.494, 6.273, 12.913], [9.769, 7.767, 9.787], [9.26, 3.594, 5.937], [5.319, 1.043, 6.513], [2.347, 3.365, 9.296], [7.694, 8.384, 14.187], [1.666, 1.428, 12.911], [9.29, 6.03, 7.619], [9.034, 8.709, 5.91], [0.013, 8.662, 5.26], [8.076, 6.075, 6.537], [2.578, 8.879, 5.6], [1.52, 6.485, 5.511], [8.101, 0.973, 6.013], [7.168, 8.519, 11.658], [2.504, 7.023, 11.767], [2.901, 7.556, 14.69], [3.188, 5.956, 14.955], [3.565, 8.89, 8.029], [4.25, 2.17, 6.117], [3.152, 0.971, 13.401], [7.332, 0.629, 12.36], [6.916, 5.32, 23.033], [0.395, 4.937, 14.645], [4.203, 5.557, 23.133], [1.345, 7.13, 18.323], [2.803, 0.694, 19.841], [3.227, 9.166, 21.065], [7.836, 7.454, 19.136], [4.32, 1.654, 23.173], [8.227, 0.206, 23.175], [5.913, 2.294, 17.975], [9.03, 3.238, 18.438], [9.311, 8.872, 19.269], [2.3, 6.475, 20.085], [6.985, 7.248, 22.347], [1.421, 3.513, 21.564], [5.282, 7.27, 23.566], [0.001, 3.437, 23.152], [3.881, 0.566, 17.473], [0.356, 5.578, 17.406], [6.026, 8.816, 15.404], [2.465, 8.775, 18.124], [2.72, 2.027, 18.343], [8.342, 1.301, 20.788], [2.838, 5.868, 17.618], [9.578, 9.028, 22.968], [0.882, 1.486, 17.912], [3.874, 5.45, 19.271], [6.423, 6.922, 15.967], [9.733, 1.49, 19.162], [8.044, 8.006, 23.74], [8.33, 6.13, 21.202], [9.194, 5.057, 22.727], [5.711, 1.904, 21.74], [3.982, 9.477, 19.228], [2.734, 2.064, 22.091], [4.914, 5.344, 21.318], [10.271, 8.398, 17.525], [2.349, 4.97, 22.57], [2.998, 10.446, 23.332], [8.503, 8.961, 21.258], [6.405, 3.826, 21.585], [5.786, 10.5, 19.651], [2.723, 3.656, 19.695], [6.261, 0.322, 15.672], [10.277, 6.717, 23.213], [4.193, 8.884, 22.802], [6.324, 6.934, 17.964], [6.428, 0.435, 17.816], [4.651, 3.604, 23.647], [5.511, 10.465, 23.293], [8.039, 3.244, 22.631], [0.141, 10.198, 19.899], [10.387, 7.15, 19.815], [8.998, 5.54, 19.403], [2.789, 3.128, 16.468], [9.405, 1.749, 22.51], [7.22, 3.489, 15.654], [0.226, 0.3, 23.12], [4.708, 7.352, 19.167], [7.18, 3.765, 17.602], [6.847, 0.064, 21.667], [1.802, 4.857, 16.054], [0.429, 1.19, 13.881], [2.897, 7.298, 23.028], [1.707, 0.168, 21.599], [1.504, 7.95, 15.379], [1.313, 6.775, 21.821], [5.818, 8.718, 21.4], [0.328, 1.935, 20.938], [10.45, 4.868, 21.006], [0.855, 8.744, 21.936], [7.257, 4.28, 19.892], [4.982, 1.389, 11.704], [4.203, 1.544, 15.41], [8.066, 5.629, 17.587], [9.451, 6.689, 15.734], [3.024, 7.789, 13.053], [8.741, 3.349, 11.957], [5.474, 5.041, 18.01], [5.927, 8.94, 17.441], [8.617, 2.031, 14.039], [1.257, 9.89, 16.604], [5.529, 5.035, 14.61], [7.217, 7.644, 9.502], [8.428, 0.14, 18.256], [4.122, 8.56, 15.123], [0.105, 4.736, 12.306], [4.467, 3.491, 12.937]]}, "structure_after_r2SCAN": {"cell_angstrom": [10.5, 10.5, 29.0], "elements": "O O O Si O O Si Si O O O O O O Si O O Si Si O O O Si O O Si Si Si Si O O O Si Si O O O O O O O O O Si O Si O O O O O O Si Si Si O Si O Si O Si O O Si O Si Si O O O O O O O Hf Hf O O O Hf O O O Hf O Hf Hf O O O O Hf O Hf O O Hf O Hf O Hf O O Hf O Hf O O O O O O Hf O O O O Hf Hf Hf O O O O O Hf O Hf O O O Hf Hf Hf O O Hf O Hf O O O O O Sr Ca O Sr O O O O Sr Ca Sr Ca O O Ca O", "tags": "0101010001001100011110011111000000101000011100110011001110000000111100112121111221111222211111112111122221221222211122112221111212112112212211211111111111111111", "positions_angstrom": [[1.491, 1.993, 8.882], [1.217, 4.348, 9.867], [9.067, 2.102, 5.377], [7.419, 7.375, 12.744], [9.126, 8.83, 7.534], [2.764, 5.303, 11.853], [10.117, 4.784, 8.258], [3.852, 3.66, 6.546], [1.049, 8.034, 7.601], [4.918, 8.576, 10.236], [8.272, 7.332, 5.534], [5.706, 0.946, 8.104], [7.319, 2.269, 9.702], [0.418, 10.065, 9.147], [5.2, 6.271, 7.16], [8.322, 10.027, 5.339], [3.523, 3.583, 8.106], [0.649, 1.012, 9.879], [3.135, 3.707, 12.055], [9.176, 4.456, 9.681], [9.431, 9.392, 11.623], [2.605, 4.09, 5.633], [10.39, 8.672, 8.537], [1.438, 0.775, 11.281], [0.744, 7.078, 11.848], [8.707, 2.978, 10.365], [7.86, 9.917, 11.376], [9.907, 7.839, 11.354], [1.323, 4.971, 6.008], [8.034, 4.657, 5.73], [4.728, 7.453, 6.154], [4.507, 6.543, 8.608], [7.152, 0.854, 8.855], [3.943, 8.838, 6.45], [2.512, 7.359, 10.041], [4.949, 4.838, 6.456], [8.87, 6.828, 12.123], [9.481, 3.463, 7.554], [6.614, 1.457, 5.658], [8.233, 0.871, 7.636], [0.058, 4.29, 5.268], [7.458, 10.061, 9.764], [1.743, 3.011, 12.617], [3.826, 7.924, 9.292], [1.112, 4.947, 7.636], [1.286, 8.006, 5.988], [9.723, 1.716, 10.101], [3.378, 3.024, 10.561], [4.82, 10.1, 6.023], [6.773, 6.34, 7.421], [6.311, 6.271, 12.474], [9.843, 7.696, 9.732], [9.26, 3.594, 5.937], [5.319, 1.043, 6.513], [2.339, 3.354, 9.286], [7.719, 8.275, 14.04], [1.626, 1.321, 12.878], [9.29, 6.03, 7.619], [9.034, 8.709, 5.91], [0.013, 8.662, 5.26], [8.076, 6.075, 6.537], [2.578, 8.879, 5.6], [1.52, 6.485, 5.511], [8.101, 0.973, 6.013], [7.056, 8.524, 11.62], [2.35, 6.853, 11.58], [2.923, 7.734, 14.255], [3.199, 6.145, 14.555], [3.565, 8.89, 8.029], [4.25, 2.17, 6.117], [3.11, 0.86, 13.314], [7.202, 0.579, 12.202], [7.051, 5.546, 22.483], [0.458, 5.112, 14.381], [4.339, 5.783, 22.583], [1.482, 7.474, 17.843], [2.984, 0.913, 19.312], [3.348, 9.376, 20.515], [8.031, 7.667, 18.516], [4.456, 1.88, 22.623], [8.363, 0.432, 22.625], [6.011, 2.507, 17.714], [9.141, 3.375, 17.79], [9.424, 9.152, 18.743], [2.44, 6.766, 19.555], [7.12, 7.474, 21.797], [1.557, 3.739, 21.014], [5.417, 7.496, 23.016], [0.137, 3.664, 22.602], [4.143, 0.821, 16.955], [0.401, 5.814, 17.142], [5.97, 9.001, 15.047], [2.638, 9.073, 17.534], [2.932, 2.22, 17.855], [8.497, 1.514, 20.224], [2.933, 6.166, 17.136], [9.713, 9.254, 22.418], [1.085, 1.732, 17.377], [3.96, 5.672, 18.815], [6.095, 7.074, 15.549], [9.908, 1.72, 18.61], [8.179, 8.232, 23.19], [8.466, 6.356, 20.652], [9.329, 5.283, 22.177], [5.846, 2.13, 21.19], [4.139, 9.674, 18.714], [2.87, 2.29, 21.541], [5.049, 5.57, 20.768], [10.421, 8.682, 17.006], [2.485, 5.196, 22.02], [3.134, 10.672, 22.782], [8.638, 9.187, 20.708], [6.541, 4.052, 21.035], [5.949, 10.689, 19.149], [2.842, 3.89, 19.16], [6.446, 0.503, 15.178], [10.412, 6.943, 22.663], [4.328, 9.11, 22.252], [6.396, 7.105, 17.504], [6.548, 0.687, 17.352], [4.786, 3.831, 23.097], [5.647, 10.691, 22.743], [8.174, 3.47, 22.081], [0.302, 10.431, 19.344], [10.524, 7.469, 19.322], [9.192, 5.847, 18.837], [3.012, 3.41, 16.003], [9.54, 1.975, 21.96], [7.032, 3.486, 15.26], [0.361, 0.526, 22.57], [4.824, 7.568, 18.693], [7.266, 3.956, 17.202], [6.983, 0.29, 21.117], [1.883, 5.048, 15.756], [0.438, 0.987, 13.872], [3.032, 7.524, 22.478], [1.842, 0.394, 21.049], [1.497, 8.106, 14.878], [1.449, 7.001, 21.271], [5.954, 8.944, 20.85], [0.464, 2.174, 20.378], [10.618, 5.133, 20.443], [0.991, 8.97, 21.386], [7.461, 4.499, 19.361], [4.678, 0.873, 11.5], [4.48, 1.913, 14.96], [8.104, 5.816, 16.997], [9.648, 6.983, 15.343], [3.077, 7.844, 12.598], [8.702, 3.29, 11.927], [5.544, 5.216, 17.601], [6.008, 9.158, 17.019], [8.383, 1.87, 13.98], [1.358, 10.19, 15.948], [5.439, 5.11, 14.386], [6.532, 7.087, 9.967], [8.578, 0.387, 17.683], [4.077, 8.827, 14.641], [0.044, 4.673, 12.218], [4.417, 3.308, 12.914]]}, "run_times": ["melt and quench of 2 cells with the learned potential PET-MAD, 64 runs (160 atoms): 1,929 to 5,325 s each on 4 vCPUs (AMD EPYC, Intel Xeon).", "r²SCAN relaxation, 127 runs (160 atoms): 106 to 887 s each on 16 vCPUs (AMD EPYC, Intel Xeon).", "HSE06 single point, 4 runs (160 atoms): 398 to 723 s each on 16 vCPUs (AMD EPYC, Intel Xeon)."]}